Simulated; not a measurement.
{"formula": "Y3AlO", "space_group": "Cmcm", "property": "magnetic ground state among collinear orders", "method": {"name": "r²SCAN", "program": "dft", "known_error": "On metals with no moment on V to Ni or in an f shell in our tests, it told rightly whether a magnet has a net moment or is an antiferromagnet in 4 of 7, gave moments to 7 of 18 that have no magnetic order, and made weak magnets' moments several times too large. Its competing phases and elements may have used any of our builds. Put on one zero, their energies agreed within 0.13 meV per atom in nine of ten, but about one magnetic run in fifty ended in another state."}, "notes": ["The moments are spins alone, and a site's is that within a sphere whose radius is about 0.4 of its atom's shortest bond.", "A label such as Y1 counts that element's sites, in the structure's order."], "caution": "Some of these results are doubtful; see the notes after them.", "values": {"magnetic_order": "antiferromagnetic", "kind_of_order_is_decided_in_this_method": true, "net_moment_μB_per_formula_unit": 0.0, "site_moments_μB": {"Y1": [0.03, -0.03], "Y2": [0.1, -0.1], "Al": [0.04, -0.04]}, "list_of_orders": [{"order": "the ground state's order (spins opposed in all of the Y2–Y2 pairs at 3.26 Å, all at 4.90 Å and all at 5.72 Å)", "energy_meV_per_magnetic_atom": -13.2}, {"order": "spins opposed in all of the Y2–Y2 pairs at 3.26 Å and all at 4.90 Å", "energy_meV_per_magnetic_atom": -3.9}, {"order": "parallel spins", "energy_meV_per_magnetic_atom": 0}]}, "structure": {"cell": {"a": 3.636, "b": 12.391, "c": 9.582}, "sites": [["Y", "4c", 0, 0.046, 0.25], ["Y", "8f", 0, 0.3724, 0.0442], ["Al", "4c", 0, 0.7456, 0.25], ["O", "4a", 0, 0, 0]], "relaxed_in": "r²SCAN", "starting_structure": "a calculated one from the Alexandria database"}, "ground_state": {"method": "r²SCAN", "program": "dft", "energy_above_hull_meV_per_atom": 30}, "notes_on_the_results": {"notes": ["By their coarse meshes of k-points, the list's energies can be several meV off.", "Another structure of this formula, one built by analogy with a form of La₃AlO, in space group Pm-3m, lies 18 meV per atom below the crystal.", "Spins are opposed in all of the Y2–Y2 pairs at 3.27 Å and in none at 3.64 Å. The pairs that O bridges at over 140° are Y–O–Y at 4.89 Å (180°), all opposed. Each spin is spread over several atoms or lies between them. The spin density's absolute value adds up to 1.20 μB per formula unit, and the moments within atomic spheres, without their signs, to 0.27. The state that counts as parallel spins has a net moment of 0.64 μB per formula unit. DFT often gives a metal weak moments that the real one lacks, so this one's may not be real.", "This is the lowest state found from 15 collinear starts. The list's distances and energies, per magnetic atom, are from rougher runs with fewer k-points, on the structure relaxed from parallel spins. With the two compared states relaxed and with the full k-points, this state lies 15.0 meV per magnetic atom below parallel spins. Most of the moment lies outside the spheres of the atoms that count as magnetic, so these energies aren't couplings between those atoms' spins. The list leaves out the starts that lost their opposed spins, or that were compared only on other k-points, and some higher states. The atoms that count as magnetic here are 2/3 of the Y."]}}